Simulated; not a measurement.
{"formula": "Rb2Sc2Bi2S", "space_group": "I4/mmm", "property": "Bader charges", "method": {"name": "r²SCAN+rVV10, with Bader's analysis of the density", "program": "our DFT code", "known_error": "In our tests on over 100 crystals, our DFT code's and VASP's mean charges of an element differed by 0.01 e in the median, and by about 0.3 e at most, in perchlorates, where our DFT code's match a calculation with all the electrons."}, "notes": ["A Bader charge is not an oxidation state: in a salt it's usually smaller, and in an alloy it also counts how the atoms share the space.", "Our own script averages the atoms' charges, and gives any maximum of the density on a bond between two like atoms of a non-metal or metalloid to those atoms.", "Electrons between the atoms, as in an electride, count as an atom's unless the density has a maximum there.", "The values leave out spin–orbit coupling."], "values": {"mean_charges_e": {"Rb": 0.72, "Sc": 1.61, "Bi": -1.58, "S": -1.5}, "mean_basin_volumes_Å3": {"Rb": 32.1, "Sc": 12.5, "Bi": 56.1, "S": 26.9}}, "structure": {"cell": {"a": 4.96, "c": 18.55}, "sites": [["Rb", "4e", 0, 0, 0.1802], ["Sc", "4c", 0, 0.5, 0], ["Bi", "4e", 0, 0, 0.3935], ["S", "2a", 0, 0, 0]], "relaxed_in": "r²SCAN+rVV10", "starting_structure": "a calculated one from the Alexandria database"}, "ground_state": {"method": "r²SCAN+rVV10", "program": "our DFT code", "energy_above_hull_meV_per_atom": 0, "magnetic_order": "none"}, "notes_on_the_results": {"notes": ["The remaining notes are on the crystal's structure and ground state.", "Spin–orbit coupling takes the ground state's density of states at the Fermi level from 0.19 to 0.06 per eV per atom."]}, "run_times": {"this_property": ["Our DFT code, r²SCAN+rVV10 single point with Bader charges (7 atoms, 392 k-points): 38 s on 4 vCPUs (Intel Xeon)."]}}